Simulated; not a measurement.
{"formula": "Ca3TaO6", "space_group": "R-3", "property": "magnetic moments under pressure", "method": {"name": "r²SCAN, from cells of slightly less and more volume with the shape and atoms relaxed, at 0 K", "program": "dft", "known_error": "In our tests of r²SCAN on three strongly magnetic metals, the net moment's fall with pressure was within 12% of the measured one in two of them, but three times too small in YFe₂, and in 29 crystals whose d ln m/d ln V was 1 or more, another meta-GGA found no magnetic order in half, and typically differed by a factor of two in the rest."}, "notes": ["The values leave out spin–orbit coupling.", "The remaining notes are on the crystal's structure and ground state.", "Without a U, r²SCAN can turn an insulating oxide or halide with moments into a metal.", "r²SCAN can give a metal moments that are too large, or that the real one lacks, and can choose the wrong order."], "caution": "The crystal's structure or ground state is in some doubt; see the notes after the results.", "values": {"log_moment_slope_with_log_volume": 0.17, "hydrostatic_bulk_modulus_GPa": 110}, "structure": {"cell": {"a": 9.479, "c": 11.057}, "sites": [["Ca", "18f", 0.0396, 0.2688, 0.206], ["Ta", "3a", 0, 0, 0], ["Ta", "3b", 0, 0, 0.5], ["O", "18f", 0.0259, 0.179, 0.892], ["O", "18f", 0.0284, 0.1905, 0.4038]], "relaxed_in": "r²SCAN", "starting_structure": "a calculated one from the Alexandria database"}, "ground_state": {"method": "r²SCAN", "program": "dft", "energy_above_hull_meV_per_atom": 93, "magnetic_order": "ferromagnetic", "kind_of_order_is_decided_in_this_method": false}, "notes_on_the_results": {"notes": ["With 2% less and more volume (steps of 0.02 in ln V), and the shape and atoms relaxed, in the same magnetic order, the pressure changes by +2.30 and −2.10 GPa, which is a bulk modulus of 110 GPa. Each 1% of volume changes a by 0.29% and c by 0.42%.", "The integral of the spin density's size, which is 0.12 μB per atom, changes by −0.35% when squeezed and by +0.35% when stretched, so d ln m/d ln V is 0.17. The net moment doesn't change.", "The remaining notes are on the crystal's structure and ground state.", "The magnetic order is undecided, since the lowest states are too close to rank with confidence."]}, "run_times": {"this_property": ["r²SCAN relaxation in a fixed cell, 5 runs (20 atoms, 324 k-points, spin-polarised): from 34 s (1 step) to 53 s (4 steps) on 16 vCPUs (AMD EPYC), summing to 3.5 min."]}}